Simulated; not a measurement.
{"formula": "Rh2IrZn", "space_group": "Cm", "property": "relaxed structure and formation energy", "method": {"name": "r²SCAN", "program": "dft", "known_error": "On alloys and other crystals with few anions or none in our tests, it missed measured formation enthalpies by 0.05 eV per atom and volumes by 1.5% on average. Its competing phases and elements may have used any of our builds. Put on one zero, their energies agreed within 0.13 meV per atom in nine of ten, but about one magnetic run in fifty ended in another state."}, "notes": ["A learned potential took the relaxation's first steps, and DFT finished it. No distortion of lower symmetry was looked for, except any that an order of spins or orbitals brings, so the crystal may be unstable against one.", "The values with spin–orbit coupling rest on a further run, with no atom moved. All the others leave it out.", "The hull is built from a list of measured and predicted phases of these elements, in the same method. Most of those were relaxed by a learned potential and then loosely by DFT, which in a few left the potential's cell as it was.", "In our tests the cohesive energies of 22 transition metals missed by 0.4 eV per atom on average, and a compound carries its elements' errors in proportion.", "The states at the Fermi level are averaged over about 0.1 eV.", "A label such as Rh1 counts that element's sites, in the structure's order.", "The formation energy is relative to fcc Rh, fcc Ir and hcp Zn.", "Our list of phases has no other structure of this formula, so none was compared."], "structure": {"cell": {"a": 8.889, "b": 2.715, "c": 4.64, "beta": 100.33}, "sites": [["Rh", "2a", 0, 0, 0], ["Rh", "2a", 0.25, 0, 0.7297], ["Ir", "2a", 0.5039, 0, 0.5053], ["Zn", "2a", 0.7516, 0, 0.2317]], "relaxed_in": "r²SCAN", "before_relaxation": {"source": "a calculated one from the Alexandria database", "space_group": "Cm", "cell": {"a": 8.992, "b": 2.743, "c": 4.678, "beta": 100.17}, "sites": [["Rh", "2a", 0, 0, 0], ["Rh", "2a", 0.2505, 0, 0.7276], ["Ir", "2a", 0.5048, 0, 0.5028], ["Zn", "2a", 0.752, 0, 0.2299]]}}, "values": {"formation_energy_eV_per_atom": -0.165, "energy_above_hull_meV_per_atom": 66, "cohesive_energy_eV_per_atom": 5.03, "band_gap_eV": 0.0, "states_at_fermi_level_per_eV_per_atom": 0.97, "unenhanced_sommerfeld_coefficient_mJ_per_K2_per_mol_of_atoms": 2.29, "density_g_per_cm3": 13.97, "volume_Å3_per_atom": 13.77, "magnetic_order": "none", "formation_energy_with_spin_orbit_eV_per_atom": -0.171, "band_gap_with_spin_orbit_eV": 0.0, "states_at_fermi_level_with_spin_orbit_per_eV_per_atom": 0.94, "dimensions_of_bonding": 3, "is_polar": true, "nearest_neighbours_Å": {"Rh–Zn": 2.62, "Rh–Ir": 2.63}, "neighbours": {"Rh1": "3 Zn (1 at 2.62 and 2 at 2.67 Å), 4 Ir (2 at 2.67 and 2 at 2.70 Å) and 5 Rh (2 at 2.71, 2 at 2.72 and 1 at 2.74 Å) [cuboctahedron]", "Rh2": "3 Ir (2 at 2.63 and 1 at 2.65 Å), 4 Zn (2 at 2.68 and 2 at 2.69 Å) and 5 Rh (2 at 2.71, 2 at 2.72 and 1 at 2.74 Å) [cuboctahedron]", "Ir": "7 Rh at 2.63 to 2.70 Å, 2 Ir at 2.72 Å and 3 Zn at 2.73 Å [cuboctahedron]", "Zn": "7 Rh at 2.62 to 2.69 Å, 2 Zn at 2.72 Å and 3 Ir at 2.73 Å [cuboctahedron]"}, "lowest_mixture_of_other_formulas": [{"formula": "RhZn", "space_group": "Pm-3m", "share_of_atoms": 0.5, "formation_energy_eV_per_atom": -0.436, "structure_is_from": "the Materials Project"}, {"formula": "Rh4Ir5", "space_group": "I4/mmm", "share_of_atoms": 0.375, "formation_energy_eV_per_atom": -0.028, "structure_is_from": "OQMD"}, {"formula": "Rh2Ir", "space_group": "Immm", "share_of_atoms": 0.125, "formation_energy_eV_per_atom": -0.025, "structure_is_from": "Alexandria"}], "energy_above_that_mixture_meV_per_atom": 66}, "notes_on_the_results": {"notes": ["No lower state came from starting with parallel or opposed spins."]}, "run_times": {"relaxation_and_ground_state": ["The learned potential PET-MAD, first guess at the structure, which DFT may not use (4 atoms): 14 s on 4 vCPUs (Intel Xeon).", "r²SCAN single point, 14 runs: from 14 s (4 atoms, 160 k-points, spin-polarised) to 55 s (8 atoms, 320 k-points, spin-polarised, light settings) on 4 vCPUs (Intel Xeon), summing to 7.2 min.", "r²SCAN single point, 2 runs (8 atoms, 320 k-points, spin-polarised, light settings): 28 to 39 s each on 16 vCPUs (Intel Xeon).", "r²SCAN relaxation, 2 runs (4 atoms, 5 steps): 26 s (756 k-points) and 35 s (3,960 k-points) on 16 vCPUs (Intel Xeon).", "r²SCAN single point with band energies (4 atoms, 900 k-points, bands at 914 k-points): 15 s on 16 vCPUs (AMD EPYC).", "r²SCAN single point with density of states (4 atoms, 3,072 k-points): 24 s on 16 vCPUs (Intel Xeon).", "r²SCAN+SOC single point with density of states (4 atoms, 3,072 k-points): 81 s on 16 vCPUs (Intel Xeon).", "Together these used 96 vCPU-minutes."]}}